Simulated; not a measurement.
{"formula": "C12H28Cd3N30O2", "space_group": "C2", "property": "relaxed structure and formation energy", "method": {"name": "r²SCAN+rVV10", "program": "dft", "known_error": "On molecular and organic crystals with hydrogen in our tests, none with a Hubbard U, it put 14 formation energies 0.1 eV per atom below their measured enthalpies, and made volumes 5% too small, on average. Its competing phases and elements may have used any of our builds. Put on one zero, their energies agreed within 0.13 meV per atom in nine of ten, but about one magnetic run in fifty ended in another state."}, "notes": ["DFT took every step of the relaxation. No distortion of lower symmetry was looked for, except any that an order of spins or orbitals brings, so the crystal may be unstable against one.", "The hull is built from a list of measured and predicted phases of these elements, in the same method. Most of those were relaxed by a learned potential and then loosely by DFT, which in a few left the potential's cell as it was.", "The formation energy leaves out zero-point energy, which matters with so much hydrogen, and in our tests those of compounds rich in N–H bonds lay 0.06 to 0.19 eV per atom below their measured enthalpies.", "An organic compound can lie far above the hull and still keep, since its bonds change only over high barriers.", "The groups are judged by their atoms' distances, and leave out bonds to metals.", "A label such as Cd1 counts that element's sites, in the structure's order.", "The formation energy is relative to hcp Cd, graphite, O₂ molecules, N₂ molecules and H₂ molecules.", "Another structure of this formula may hold other molecules, as an isomer does, and then isn't a form of the same compound.", "The gap in r²SCAN+rVV10 is typically 20 to 30% too narrow, by our tests."], "caution": "Some of these results are doubtful; see the notes after them.", "structure": {"cell": {"a": 12.644, "b": 14.845, "c": 8.001, "beta": 116.65}, "sites": [["Cd", "2a", 0, -0.0173, 0], ["Cd", "4c", 0.0061, 0.409, 0.2604], ["C", "4c", 0.0116, 0.1949, 0.1397], ["C", "4c", 0.0076, 0.6279, 0.6367], ["C", "4c", 0.242, 0.5249, 0.2928], ["C", "4c", 0.2523, 0.5029, 0.0413], ["C", "4c", 0.2339, 0.2855, 0.8029], ["C", "4c", 0.2642, 0.3174, 0.5723], ["O", "4c", -0.0058, 0.9199, 0.2488], ["N", "2a", 0, 0.1376, 0], ["N", "2b", 0, 0.6853, 0.5], ["N", "4c", 0.0084, 0.2803, 0.0918], ["N", "4c", 0.0044, 0.5416, 0.59], ["N", "4c", 0.0241, 0.1661, 0.3119], ["N", "4c", 0.0198, 0.6567, 0.8083], ["N", "4c", 0.1428, 0.4816, 0.18], ["N", "4c", 0.1505, 0.4677, 0.0142], ["N", "4c", 0.1383, 0.3316, 0.6856], ["N", "4c", 0.1595, 0.3531, 0.5324], ["N", "4c", 0.1845, 0.7748, 0.2616], ["N", "4c", 0.1841, 0.0383, 0.7863], ["N", "4c", 0.2078, 0.0043, 0.0981], ["N", "4c", 0.2524, 0.7508, 0.0308], ["N", "4c", 0.1766, 0.831, 0.5357], ["N", "4c", 0.2321, 0.0479, 0.5282], ["H", "4c", -0.0438, 0.123, 0.2948], ["H", "4c", 0.0218, 0.2208, 0.3866], ["H", "4c", -0.0436, 0.7031, 0.7981], ["H", "4c", 0.0182, 0.6029, 0.8851], ["H", "4c", 0.0537, 0.9607, 0.7166], ["H", "4c", 0.063, 0.8988, 0.3643], ["H", "4c", 0.1244, 0.7786, 0.5376], ["H", "4c", 0.1695, 0.0968, 0.4682], ["H", "4c", 0.1691, 0.7293, 0.9432], ["H", "4c", 0.1949, 0.5532, 0.4926], ["H", "4c", 0.2108, 0.0689, 0.1433], ["H", "4c", 0.2371, 0.4659, 0.791], ["H", "4c", 0.2012, 0.2822, 0.0268], ["H", "4c", 0.2702, 0.3559, 0.3358]], "relaxed_in": "r²SCAN+rVV10", "before_relaxation": {"source": "a measured one from the Crystallography Open Database", "space_group": "C2", "cell": {"a": 12.577, "b": 15.32, "c": 8.17, "beta": 116.06}, "sites": [["Cd", "2a", 0, 0, 0], ["Cd", "4c", 0.0021, 0.4089, 0.255], ["C", "4c", 0.003, 0.2003, 0.1309], ["C", "4c", 0.0067, 0.6201, 0.6327], ["C", "4c", 0.2391, 0.5236, 0.2844], ["C", "4c", 0.2431, 0.5131, 0.0311], ["C", "4c", 0.2449, 0.3, 0.79], ["C", "4c", 0.2464, 0.3057, 0.5371], ["O", "4c", 0.0137, 0.9244, 0.2379], ["N", "2a", 0, 0.145, 0], ["N", "2b", 0, 0.6762, 0.5], ["N", "4c", 0.0012, 0.2835, 0.0868], ["N", "4c", 0.0035, 0.5366, 0.5877], ["N", "4c", 0.0105, 0.1717, 0.2976], ["N", "4c", 0.0152, 0.6487, 0.7984], ["N", "4c", 0.1453, 0.4768, 0.1814], ["N", "4c", 0.1478, 0.4695, 0.0132], ["N", "4c", 0.1488, 0.344, 0.6855], ["N", "4c", 0.1501, 0.3468, 0.5136], ["N", "4c", 0.1891, 0.7742, 0.2936], ["N", "4c", 0.1935, 0.0475, 0.8009], ["N", "4c", 0.2177, 0.0182, 0.1062], ["N", "4c", 0.2195, 0.7865, 0.0248], ["N", "4c", 0.2204, 0.7921, 0.6021], ["N", "4c", 0.2289, 0.0428, 0.5351], ["H", "4c", 0.0113, 0.1168, 0.3195], ["H", "4c", 0.0143, 0.2091, 0.3786], ["H", "4c", 0.0169, 0.7037, 0.8205], ["H", "4c", 0.0186, 0.6114, 0.8794], ["H", "4c", 0.05, 0.9493, 0.762], ["H", "4c", 0.075, 0.9333, 0.343], ["H", "4c", 0.16, 0.7623, 0.583], ["H", "4c", 0.177, 0.0763, 0.474], ["H", "4c", 0.184, 0.7383, 0.991], ["H", "4c", 0.221, 0.5403, 0.494], ["H", "4c", 0.229, 0.0843, 0.151], ["H", "4c", 0.231, 0.5043, 0.785], ["H", "4c", 0.237, 0.3263, 0.03], ["H", "4c", 0.249, 0.3283, 0.305]]}}, "values": {"formation_energy_eV_per_atom": -0.206, "energy_above_hull_meV_per_atom": 77, "cohesive_energy_eV_per_atom": 4.36, "band_gap_eV": 3.23, "gap_is_direct": false, "least_direct_gap_eV": 3.29, "density_g_per_cm3": 2.38, "volume_Å3_per_atom": 8.95, "magnetic_order": "none", "covalent_groups_of_non_metals_per_formula_unit": {"C2H4N5": 6, "H2O": 2}, "dimensions_of_bonding": 3, "is_polar": true, "nearest_neighbours_Å": {"O–H": 0.98, "N–H": 1.01, "C–N": 1.31, "Cd–O": 2.23, "Cd–N": 2.3}, "neighbours": {"Cd1": "2 O at 2.23 Å and 3 N (1 at 2.30 and 2 at 2.40 Å) [distorted CdO₂N₃ trigonal bipyramid]", "Cd2": "6 N at 2.32 to 2.37 Å [CdN₆ octahedron, angles 85 to 95°]", "C1, C2, C3, C4, C5 and C6": "3 N at 1.31 to 1.42 Å", "O": "2 H at 0.98 and 0.99 Å (109° apart) and 1 Cd at 2.23 Å", "N1": "2 C at 1.36 Å (102° apart) and 1 Cd at 2.30 Å", "N2, N11 and N12": "2 C at 1.35 to 1.36 Å (101 to 102° apart)", "N3, N4, N7, N8, N9 and N10": "1 C at 1.31 to 1.34 Å, 1 N at 1.39 to 1.40 Å (C–N–N 105 to 106°) and 1 Cd at 2.32 to 2.37 Å", "N5, N6, N14, N15 and N16": "2 H at 1.01 to 1.03 Å (109 to 118° apart) and 1 C at 1.36 to 1.39 Å", "N13": "2 H at 1.02 Å (108° apart), 1 C at 1.42 Å and 1 Cd at 2.40 Å (C–N–Cd 118°)", "H1, H7 and H9": "1 N at 1.02 to 1.03 Å, facing 1 N at 2.01 to 2.03 Å (N–H···N 165 to 170°)", "H2, H10, H12, H13 and H14": "1 N at 1.01 to 1.02 Å, facing 1 N at 2.30 to 2.47 Å (N–H···N 126 to 155°)", "H3 and H8": "1 N at 1.02 to 1.03 Å, facing 1 N at 1.94 to 1.98 Å (N–H···N 165 to 168°)", "H4 and H11": "1 N at 1.01 to 1.02 Å, facing 1 N at 2.52 to 2.59 Å (N–H···N 110 to 133°)", "H5 and H6": "1 O at 0.98 to 0.99 Å, facing 1 N at 1.79 to 1.88 Å (O–H···N 150 to 164°)"}, "shortest_distances_of_other_pairs_Å": {"Cd–Cd": 3.91}, "lowest_mixture_of_other_formulas": [{"formula": "C3H6N6", "space_group": "P2_1/c", "share_of_atoms": 0.8, "formation_energy_eV_per_atom": -0.23}, {"formula": "NH3", "space_group": "P2_13", "share_of_atoms": 0.071, "formation_energy_eV_per_atom": -0.365, "structure_is_from": "the Materials Project"}, {"formula": "N2", "space_group": "P4_2/mnm", "share_of_atoms": 0.062, "formation_energy_eV_per_atom": -0.047, "structure_is_from": "the Materials Project"}, {"formula": "CdO", "space_group": "Fm-3m", "share_of_atoms": 0.053, "formation_energy_eV_per_atom": -1.313, "structure_is_from": "the Materials Project"}, {"formula": "Cd", "share_of_atoms": 0.013}], "energy_above_that_mixture_meV_per_atom": 77}, "measured": ["The calculation began from the structure of COD 4304966 (Inorganic Chemistry, 2008, doi:10.1021/ic8001042)."], "notes_on_the_results": {"notes": ["The crystal's relaxation moved far from the starting structure.", "Its volume ends 5% smaller than in the measured structure from which it began.", "Through its 2 O and 3 N, Cd1 shares corners with 4 C. Through its 6 N, Cd2 shares corners with 6 C. Through their 3 N, C1 and C4 each share corners with 2 Cd and 1 C (C–N–C 101 to 102°). Through their 3 N, C2, C3, C5 and C6 each share corners with 1 Cd and 1 C (C–N–C 101 to 102°).", "Started from a learned potential's guess instead, DFT ends with 38 of the 75 atoms over 0.15 Å from the places that are given, by up to 1.23 Å for H. That is 12 meV lower for all 75 atoms together.", "Another structure of this formula, one from the Materials Project in space group C2 too, is level with the crystal, and its volume is about 2% larger.", "No moments survive from a start with parallel spins.", "The band gap is indirect, from the zone-boundary point k = (0, 0, 0.5) to Γ. The least direct gap lies at Γ. Here k is in the reciprocal axes of the conventional cell."]}, "run_times": {"relaxation_and_ground_state": ["The learned potential PET-MAD, first guess at the structure, which DFT may not use (75 atoms): 67 s on 4 vCPUs (AMD EPYC).", "r²SCAN+rVV10 single point, 4 runs (75 atoms): from 21 s (12 k-points, spin-polarised) to 38 s (60 k-points) on 16 vCPUs (AMD EPYC), summing to 2.1 min.", "r²SCAN+rVV10 relaxation, 3 runs (75 atoms): from 17 s (18 k-points, 2 steps) to 56 s (12 k-points, 13 steps) on 16 vCPUs (AMD EPYC), summing to 1.7 min.", "r²SCAN+rVV10 single point with band energies, 2 runs (75 atoms, 18 k-points): 36 s (bands at 31 k-points) and 45 s (bands at 45 k-points) on 16 vCPUs (AMD EPYC).", "Together these used 87 vCPU-minutes."]}}